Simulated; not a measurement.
{"formula": "C8H8Ag2N6O7S", "space_group": "Cc", "property": "band gap", "method": {"name": "HSE06, without phonons or spin–orbit coupling, but for the values that name the coupling", "program": "dft", "known_error": "In our tests on 80 compounds of Cu or Ag, HSE06 missed the measured gap by 0.35 eV on average, and was usually too narrow."}, "notes": ["HSE06's band edges were sought on its k-mesh, at points where the ground state's bands lie at or near their edges, and where its own levels pointed to a narrower gap. So a place that symmetry doesn't fix is usually taken from those bands, and is only rough.", "Coordinates of k are in the reciprocal axes of the conventional cell."], "values": {"band_gap_eV": 3.2, "gap_type": "indirect, but nearly direct", "valence_top_at": "near k = (0.4, 0, 0.33)", "conduction_bottom_at": "near k = (0.42, 1, −0.4)", "least_direct_gap_eV": 3.22, "least_direct_gap_at": "near k = (0.42, 1, −0.4)", "band_gap_with_spin_orbit_eV": 3.17}, "structure": {"cell": {"a": 8.488, "b": 22.544, "c": 7.637, "beta": 105.38}, "sites": [["Ag", "4a", 0, 0.0062, 0], ["Ag", "4a", 0.0455, 0.3281, 0.6696], ["C", "4a", 0.1945, 0.1048, 0.6722], ["C", "4a", 0.2502, 0.3059, 0.3722], ["C", "4a", 0.3051, 0.137, 0.805], ["C", "4a", 0.3102, 0.2352, 0.5929], ["C", "4a", 0.3001, 0.0188, 0.817], ["C", "4a", 0.3412, 0.2759, 0.2746], ["C", "4a", 0.4011, 0.2042, 0.495], ["C", "4a", 0.4062, 0.0515, 0.952], ["O", "4a", 0.0527, 0.1731, 0.2805], ["O", "4a", 0.0926, 0.4322, 0.1321], ["O", "4a", 0.1433, 0.1129, 0.1071], ["O", "4a", 0.1807, 0.5012, 0.3341], ["O", "4a", 0.254, 0.3634, 0.92], ["O", "4a", 0.3529, 0.4419, 0.2573], ["O", "4a", 0.4492, 0.4155, 0.7259], ["N", "4a", 0.0498, 0.1245, 0.204], ["N", "4a", 0.1949, 0.0456, 0.6775], ["N", "4a", 0.2069, 0.4589, 0.2411], ["N", "4a", 0.2335, 0.2855, 0.5301], ["N", "4a", 0.4148, 0.2246, 0.3364], ["N", "4a", 0.4105, 0.1105, 0.9445], ["H", "4a", -0.011, 0.47, 0.5668], ["H", "4a", 0.1052, 0.1266, 0.5631], ["H", "4a", 0.1887, 0.3471, 0.3222], ["H", "4a", 0.212, 0.3934, 0.9873], ["H", "4a", 0.3255, 0.3842, 0.8582], ["H", "4a", 0.3006, 0.0293, 0.319], ["H", "4a", 0.3538, 0.2932, 0.1466], ["H", "4a", 0.463, 0.1629, 0.5442], ["S", "4a", 0.3005, 0.2152, 0.8129]], "relaxed_in": "r²SCAN+rVV10", "starting_structure": "a measured one from the Crystallography Open Database"}, "ground_state": {"method": "r²SCAN+rVV10", "program": "dft", "energy_above_hull_meV_per_atom": 498, "band_gap_eV": 2.07, "magnetic_order": "none"}, "notes_on_the_results": {"notes": ["At their nearest, the two edges' k-points lie 0.17 Å⁻¹ apart.", "The gap with spin–orbit coupling is HSE06's, less the 0.03 eV that the coupling takes from the gap in r²SCAN on this structure.", "The remaining notes are on the crystal's structure and ground state.", "Its volume ends 5% smaller than in the measured structure from which it began. The calculation leaves out thermal and zero-point expansion."]}, "run_times": {"this_property": ["HSE06 single point with band energies (64 atoms, 15 k-points, bands at 9 k-points): 94 s on 32 vCPUs (AMD EPYC).", "r²SCAN single point, 2 runs (64 atoms): 16 s (15 k-points) and 39 s (60 k-points) on 16 vCPUs (AMD EPYC).", "r²SCAN single point with band energies, 3 runs (64 atoms, 15 k-points): from 29 s (bands at 15 k-points) to 55 s (bands at 59 k-points) on 16 vCPUs (AMD EPYC), summing to 2.1 min.", "r²SCAN+SOC single point with band energies (64 atoms, 15 k-points, with a search for the band edges over many further k-points): 4.6 min on 16 vCPUs (AMD EPYC).", "Together these used 2.9 vCPU-hours.", "Of these, the runs added for a study of the band edges with spin–orbit coupling (methods run: r²SCAN, r²SCAN+SOC) used 2.0 vCPU-hours.", "A calculation may also rest on runs that weren't added for it."]}}